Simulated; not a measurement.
{"formula": "BiAsO4", "space_group": "P2_1/c", "property": "point defect", "of": {"defect": "Sn on Bi's site"}, "method": {"name": "HSE06 supercell at one k-point, with the atoms held where r²SCAN left them after a search in PBEsol, and corrected for its size", "program": "VASP 6.6.1, with our DFT code for the band gap and the permittivities, and pydefect 0.10.1 for the correction"}, "notes": ["Charges from +1 to −1 were calculated, in a supercell of 72 atoms whose images lie 9.9 Å apart. There, at one mean-value k-point, away from Γ, VASP relaxed nine defect structures with PBEsol, and then, with r²SCAN, the best at each charge that the defect held. A relaxation stops, often at its first step in the second functional, once it is predicted to gain under 4 meV more in the first or 8 meV in the second, and that gain is counted. One that runs out of steps may have up to 50 meV left. The size correction (after Kumagai and Oba) uses a static permittivity of 23 to 73 by axis.", "Only the nearest neighbours are listed, so longer bonds may be left out.", "In such a compound of Bi, HSE06's gap may be too wide as well as too narrow, and the levels' depths err with it.", "The remaining notes are on the crystal's structure and ground state.", "With spin–orbit coupling a gap in r²SCAN is usually too narrow, so it needn't be nearer the real one than the gap without."], "caution": "Some of these results are doubtful; see the notes after them.", "structure": {"cell": {"a": 6.744, "b": 7.206, "c": 8.301, "beta": 126.66}, "sites": [["Bi", "4e", 0.1971, 0.1323, 0.2824], ["As", "4e", 0.3137, 0.6636, 0.202], ["O", "4e", 0.1347, 0.6433, 0.6124], ["O", "4e", 0.1629, 0.5035, 0.2372], ["O", "4e", 0.3599, 0.6018, 0.0267], ["O", "4e", 0.3878, 0.2076, 0.1084]], "relaxed_in": "r²SCAN", "starting_structure": "a measured one from the Crystallography Open Database"}, "values": {"host_band_gap_eV": 4.82, "stable_charges": [1, -1], "transition_levels": [{"charges": "+1/-1", "above_valence_band_eV": 2.49, "below_conduction_band_eV": 2.33}]}, "ground_state": {"method": "r²SCAN", "program": "our DFT code", "energy_above_hull_meV_per_atom": 0, "magnetic_order": "none"}, "notes_on_the_results": {"notes": ["VASP then ran HSE06 on three of the defect's structures and on the perfect cell, with the atoms held. Those are the states that were stable in r²SCAN or might become so, and the hybrid hasn't tested any other charge. The valence-band top is the perfect cell's highest level, moved by r²SCAN's step from its k-point to the true top, and the gap of 4.8 eV is HSE06's by our DFT code. These values leave out spin–orbit coupling, which narrows the ground state's gap by 0.48 eV.", "As the Fermi level rises through the gap, the defect's charge goes from +1 to −1. (+1/−1) lies 2.49 eV above the valence-band top and 2.33 eV below the conduction-band bottom. It takes more than one electron at once (negative U), and there the charge 0 lies 0.26 eV higher.", "Counting from the valence-band top, the study from r²SCAN's energies, in the same gap, has (+1/−1) at 2.54 eV.", "At a charge of −1, it has 8 O at 2.37 to 2.81 Å, where Bi had 8 O at 2.32 to 2.69 Å. At a charge of +1, it has 8 O at 2.12 to 2.69 Å, where Bi had 8 O at 2.32 to 2.69 Å.", "Another form of this crystal is 1 meV per atom lower, so this one may be unstable to a distortion that this supercell can't hold.", "The remaining notes are on the crystal's structure and ground state.", "Without spin–orbit coupling, a wide gap in r²SCAN of an oxide of Bi is typically within about 10% of the measured edge of absorption."], "on_the_method": {"known_error": "Twenty donors' levels were 0.13 eV from measured ones on average, but the eight deeper than 0.1 eV were 0.3 off and the worst 1.2."}}, "run_times": {"this_property": ["Our DFT code, r²SCAN single point (24 atoms, 36 k-points): 14 s on 4 vCPUs (AMD EPYC).", "Our DFT code, HSE06 single point with band energies (24 atoms, 20 k-points, bands at 5 k-points): 2.2 min on 16 vCPUs (AMD EPYC).", "Our DFT code, r²SCAN single point with band energies (24 atoms, 60 k-points, bands at 4 k-points): 23 s on 4 vCPUs (AMD EPYC).", "Our DFT code, r²SCAN DFPT Γ-point phonons, permittivity and Born charges with their ground state (24 atoms, 36 k-points, further k-points of its own for the field's response): 76 s on 16 vCPUs (AMD EPYC).", "pydefect, finite-size charge corrections, 10 runs: 2 to 3 s each on 4 vCPUs, summing to 25 s.", "Its runs, timed or not, include those on the perfect crystal, and the semilocal search for the defect's structures."]}}